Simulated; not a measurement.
{"formula": "CaC", "space_group": "C2/m", "property": "relaxed structure and formation energy", "method": {"name": "r²SCAN+rVV10", "program": "dft", "known_error": "On layered crystals in our tests, it missed measured formation enthalpies by 0.08 eV per atom and volumes by 1.9% on average. Its competing phases and elements may have used any of our builds. Put on one zero, their energies agreed within 0.13 meV per atom in nine of ten, but about one magnetic run in fifty ended in another state."}, "notes": ["A learned potential took the relaxation's first steps, and DFT finished it. No distortion of lower symmetry was looked for, except any that an order of spins or orbitals brings, so the crystal may be unstable against one.", "The hull is built from a list of measured and predicted phases of these elements, in the same method. Most of those were relaxed by a learned potential and then loosely by DFT, which in a few left the potential's cell as it was.", "The states at the Fermi level are averaged over about 0.1 eV.", "The formation energy is relative to fcc Ca and graphite.", "Our list of phases has no other structure of this formula, so none was compared."], "caution": "Some of these results are doubtful; see the notes after them.", "structure": {"cell": {"a": 7.187, "b": 3.73, "c": 7.389, "beta": 116.11}, "sites": [["Ca", "4i", 0.2346, 0, 0.2341], ["C", "4i", 0.4534, 0, 0.0564]], "relaxed_in": "r²SCAN+rVV10", "before_relaxation": {"source": "a calculated one from the Open Quantum Materials Database", "space_group": "C2/m", "cell": {"a": 7.186, "b": 3.744, "c": 7.381, "beta": 116.2}, "sites": [["Ca", "4i", 0.2349, 0, 0.2344], ["C", "4i", 0.4537, 0, 0.0575]]}}, "values": {"formation_energy_eV_per_atom": -0.117, "energy_above_hull_meV_per_atom": 130, "cohesive_energy_eV_per_atom": 5.08, "band_gap_eV": 0.0, "states_at_fermi_level_per_eV_per_atom": 0.49, "unenhanced_sommerfeld_coefficient_mJ_per_K2_per_mol_of_atoms": 1.15, "density_g_per_cm3": 1.95, "volume_Å3_per_atom": 22.23, "magnetic_order": "none", "dimensions_of_bonding": 2, "is_polar": false, "nearest_neighbours_Å": {"C–C": 1.28, "Ca–C": 2.45}, "neighbours": {"Ca": "5 C (1 at 2.45, 2 at 2.64 and 2 at 2.71 Å)", "C": "1 C at 1.28 Å and 5 Ca (1 at 2.45, 2 at 2.64 and 2 at 2.71 Å)"}, "shortest_distances_of_other_pairs_Å": {"Ca–Ca": 3.62}, "lowest_mixture_of_other_formulas": [{"formula": "Ca2C3", "space_group": "C2/m", "share_of_atoms": 0.833, "formation_energy_eV_per_atom": -0.296, "structure_is_from": "our own calculations"}, {"formula": "Ca", "share_of_atoms": 0.167}], "energy_above_that_mixture_meV_per_atom": 130}, "notes_on_the_results": {"notes": ["Through its 5 C, Ca shares a face with 1 Ca, edges with 6 Ca, and corners with 4 Ca (Ca–C–Ca 105°).", "The strongest bonds, judged by their lengths, form layers, and the shortest contact between those is Ca–Ca at 4.10 Å.", "The relaxed crystal is itself among the listed phases, one from OQMD.", "No moments survive from a start with parallel spins.", "The Ca–Ca contact of 4.10 Å isn't counted as a bond, but is at most 5% longer than the bonds in Ca metal, so the crystal's bonding may well be three-dimensional after all."]}, "run_times": {"relaxation_and_ground_state": ["The learned potential PET-MAD, first guess at the structure, which DFT may not use (4 atoms): 13 s on 4 vCPUs (Intel Xeon).", "r²SCAN+rVV10 single point, 3 runs (4 atoms): from 8 s (108 k-points, spin-polarised) to 14 s (405 k-points, spin-polarised, light settings) on 4 vCPUs (AMD EPYC), summing to 32 s.", "r²SCAN+rVV10 relaxation, 2 runs (4 atoms): 8 s (400 k-points, 7 steps) and 20 s (2,700 k-points, 6 steps) on 16 vCPUs (AMD EPYC).", "r²SCAN+rVV10 single point with band energies (4 atoms, 540 k-points, bands at 614 k-points): 9 s on 16 vCPUs (AMD EPYC).", "Together these used 13 vCPU-minutes."]}}